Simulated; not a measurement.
{"formula": "Y2HfP3", "space_group": "I4/mmm", "property": "plasma frequency and Fermi velocity", "method": {"name": "r²SCAN", "program": "The DFT code and BoltzTraP2 26.3.1", "known_error": "In our tests on 28 metals, its plasma frequencies missed the measured ones by 13% in the median and were mostly too high, most of all in the magnets Fe and FeSn, at 1.7 and 2.6 times the measured."}, "notes": ["BoltzTraP2 interpolated the bands from 157 irreducible k-points. The sums over the Fermi surface are at 300 K, without spin–orbit coupling. The plasma frequency is Drude's, unscreened. All electrons are taken to have one mean free path λ, which isn't calculated. Correlations that make electrons heavier are left out."], "values": {"plasma_frequency_eV": 4.49, "rms_fermi_velocity_1e5_m_per_s": 8.27, "resistivity_times_mean_free_path_1e-16_ohm_m2": 20.8, "lowest_plasma_frequency_eV": 4.41, "highest_plasma_frequency_eV": 4.64, "resistivity_times_mean_free_path_along_best_axis_1e-16_ohm_m2": 20.5, "resistivity_times_mean_free_path_along_worst_axis_1e-16_ohm_m2": 21.4}, "structure": {"cell": {"a": 3.904, "c": 16.479}, "sites": [["Y", "4e", 0, 0, 0.3331], ["Hf", "2a", 0, 0, 0], ["P", "2b", 0, 0, 0.5], ["P", "4e", 0, 0, 0.1603]], "relaxed_in": "r²SCAN", "starting_structure": "a calculated one from the Alexandria database"}, "ground_state": {"method": "r²SCAN", "program": "dft", "energy_above_hull_meV_per_atom": 55, "magnetic_order": "none"}, "notes_on_the_results": {"notes": ["The plasma frequency is 4.41 eV in the ab plane and 4.64 along c, with a root mean square of 4.49. On their own k-mesh, these sums have 0.24 states per eV and atom at the Fermi level.", "The resistivity times λ is 20.5 × 10⁻¹⁶ Ω m² in the ab plane and 21.4 along c, with a harmonic mean of 20.8."]}, "run_times": {"this_property": ["r²SCAN single point with band energies, 2 runs (6 atoms, 400 k-points): 11 s (bands at 65 k-points) and 14 s (bands at 157 k-points) on 4 vCPUs (Intel Xeon).", "r²SCAN single point with band energies (6 atoms, 400 k-points, bands at 320 k-points): 7 s on 16 vCPUs (AMD EPYC).", "BoltzTraP2, band interpolation and Boltzmann transport, 2 runs (6 atoms, 3 bands): 8 s (157 irreducible k-points) and 9 s (65 irreducible k-points) on 4 vCPUs (Intel Xeon).", "Together these used 4.7 vCPU-minutes."]}}